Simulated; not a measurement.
{"formula": "Hf5Cu3", "space_group": "P4/mmm", "property": "relaxed structure and formation energy", "method": {"name": "r²SCAN", "program": "dft", "known_error": "On alloys and other crystals with few anions or none in our tests, it missed measured formation enthalpies by 0.05 eV per atom and volumes by 1.5% on average. Its competing phases and elements may have used any of our builds. Put on one zero, their energies agreed within 0.13 meV per atom in nine of ten, but about one magnetic run in fifty ended in another state."}, "notes": ["A learned potential took the relaxation's first steps, and DFT finished it. No distortion of lower symmetry was looked for, except any that an order of spins or orbitals brings, so the crystal may be unstable against one.", "The values with spin–orbit coupling rest on a further run, with no atom moved and the spins started along c. All the others leave it out.", "The hull is built from a list of measured and predicted phases of these elements, in the same method. Most of those were relaxed by a learned potential and then loosely by DFT, which in a few left the potential's cell as it was.", "In our tests the cohesive energies of 22 transition metals missed by 0.4 eV per atom on average, and a compound carries its elements' errors in proportion.", "The states at the Fermi level are averaged over about 0.1 eV.", "A label such as Hf1 counts that element's sites, in the structure's order.", "The formation energy is relative to hcp Hf and fcc Cu.", "Our list of phases has no other structure of this formula, so none was compared."], "caution": "Some of these results are doubtful; see the notes after them.", "structure": {"cell": {"a": 3.162, "c": 14.477}, "sites": [["Hf", "1a", 0, 0, 0], ["Hf", "2g", 0, 0, 0.2355], ["Hf", "2h", 0.5, 0.5, 0.3799], ["Cu", "1b", 0, 0, 0.5], ["Cu", "2h", 0.5, 0.5, 0.1124]], "relaxed_in": "r²SCAN", "before_relaxation": {"source": "a calculated one from the Alexandria database", "space_group": "P4/mmm", "cell": {"a": 3.165, "c": 14.666}, "sites": [["Hf", "1a", 0, 0, 0], ["Hf", "2g", 0, 0, 0.237], ["Hf", "2h", 0.5, 0.5, 0.38], ["Cu", "1b", 0, 0, 0.5], ["Cu", "2h", 0.5, 0.5, 0.115]]}}, "values": {"formation_energy_eV_per_atom": -0.126, "energy_above_hull_meV_per_atom": 33, "cohesive_energy_eV_per_atom": 5.56, "band_gap_eV": 0.0, "states_at_fermi_level_per_eV_per_atom": 0.65, "unenhanced_sommerfeld_coefficient_mJ_per_K2_per_mol_of_atoms": 1.53, "density_g_per_cm3": 12.43, "volume_Å3_per_atom": 18.09, "magnetic_order": "ferromagnetic", "kind_of_order_is_decided_in_this_method": false, "net_moment_μB_per_formula_unit": 0.41, "formation_energy_with_spin_orbit_eV_per_atom": -0.131, "band_gap_with_spin_orbit_eV": 0.0, "dimensions_of_bonding": 3, "is_polar": false, "nearest_neighbours_Å": {"Hf–Cu": 2.77}, "neighbours": {"Hf1": "8 Cu at 2.77 Å and 6 Hf (4 at 3.16 and 2 at 3.41 Å)", "Hf2": "4 Cu at 2.86 Å and 9 Hf (4 at 3.06, 4 at 3.16 and 1 at 3.41 Å)", "Hf3": "4 Cu at 2.83 Å and 9 Hf (4 at 3.06, 4 at 3.16 and 1 at 3.48 Å)", "Cu1": "8 Hf at 2.83 Å and 4 Cu at 3.16 Å [distorted cuboctahedron]", "Cu2": "8 Hf (4 at 2.77 and 4 at 2.86 Å) and 5 Cu (4 at 3.16 and 1 at 3.25 Å)"}, "lowest_mixture_of_other_formulas": [{"formula": "Hf2Cu", "space_group": "I4/mmm", "share_of_atoms": 0.837, "formation_energy_eV_per_atom": -0.153, "structure_is_from": "the Materials Project"}, {"formula": "Hf7Cu10", "space_group": "Cmce", "share_of_atoms": 0.164, "formation_energy_eV_per_atom": -0.19, "structure_is_from": "the Materials Project"}], "energy_above_that_mixture_meV_per_atom": 33}, "notes_on_the_results": {"notes": ["The relaxed crystal is itself among the listed phases, one from Alexandria.", "The magnetic order is undecided, since the lowest states are too close to rank with confidence. DFT often gives a metal weak moments that the real one lacks, so this one's may not be real.", "Its states at the Fermi level have no value with spin–orbit coupling, since the ground state and the further runs with it and without it don't all have the same net moment, which may or may not be the coupling's doing."]}, "run_times": {"relaxation_and_ground_state": ["The learned potential PET-MAD, first guess at the structure, which DFT may not use (8 atoms): 14 s on 4 vCPUs (AMD EPYC).", "r²SCAN single point, 9 runs: from 6 s (8 atoms, 256 k-points, light settings) to 2.9 min (16 atoms, 128 k-points, spin-polarised, light settings) on 4 vCPUs, summing to 12 min.", "r²SCAN single point (16 atoms, 128 k-points, spin-polarised, light settings): 62 s on 16 vCPUs (Intel Xeon).", "r²SCAN relaxation (8 atoms, 288 k-points, spin-polarised, 6 steps): 20 s on 16 vCPUs (Intel Xeon).", "r²SCAN single point with band energies (8 atoms, 676 k-points, bands at 162 k-points, spin-polarised): 42 s on 16 vCPUs (Intel Xeon).", "r²SCAN single point with density of states (8 atoms, 162 k-points, 1,296-point k-mesh for the density of states, spin-polarised): 44 s on 4 vCPUs (Intel Xeon 6975P-C).", "r²SCAN+SOC single point with density of states (8 atoms, 162 k-points, 1,296-point k-mesh for the density of states): 38 s on 16 vCPUs (Intel Xeon).", "Together these used 96 vCPU-minutes."]}}